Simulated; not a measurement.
{"formula": "Ba6Te3Se2S", "space_group": "C2/m", "property": "relaxed structure and formation energy", "method": {"name": "r²SCAN+rVV10", "program": "dft", "known_error": "On compounds with a large volume per atom in our tests, it missed measured formation enthalpies by 0.06 eV per atom and volumes by 1.7% on average. Its competing phases and elements may have used one too. Put on one zero, their energies agreed within 0.13 meV per atom in nine of ten, but about one magnetic run in fifty ended in another state."}, "notes": ["A learned potential took the relaxation's first steps, and DFT finished it. No distortion of lower symmetry was looked for, except any that an order of spins or orbitals brings, so the crystal may be unstable against one.", "The values with spin–orbit coupling rest on a further run, with no atom moved. All the others leave it out.", "The hull is built from a list of measured and predicted phases of these elements, in the same method. Most of those were relaxed by a learned potential and then loosely by DFT, which in a few left the potential's cell as it was.", "A label such as Ba1 counts that element's sites, in the structure's order.", "Our list of phases has no other structure of this formula, so none was compared.", "The gap in r²SCAN+rVV10 is typically 20 to 30% too narrow, by our tests.", "With spin–orbit coupling a gap in r²SCAN+rVV10 is usually too narrow, so it needn't be nearer the real one than the gap without."], "structure": {"cell": {"a": 20.895, "b": 4.782, "c": 9.597, "beta": 103.52}, "sites": [["Ba", "4i", 0.1607, 0, 0.5899], ["Ba", "4i", 0.1699, 0, 0.0751], ["Ba", "4i", 0.4974, 0, 0.2642], ["Te", "2a", 0, 0, 0], ["Te", "4i", 0.3324, 0, 0.6659], ["Se", "4i", 0.334, 0, 0.1678], ["S", "2c", 0, 0, 0.5]], "relaxed_in": "r²SCAN+rVV10", "before_relaxation": {"source": "a calculated one from the Alexandria database", "space_group": "C2/m", "cell": {"a": 21.133, "b": 4.83, "c": 9.708, "beta": 103.6}, "sites": [["Ba", "4i", 0.1608, 0, 0.5894], ["Ba", "4i", 0.1696, 0, 0.0752], ["Ba", "4i", 0.4975, 0, 0.264], ["Te", "2a", 0, 0, 0], ["Te", "4i", 0.3325, 0, 0.666], ["Se", "4i", 0.3341, 0, 0.168], ["S", "2c", 0, 0, 0.5]]}}, "values": {"formation_energy_eV_per_atom": -2.243, "energy_above_hull_meV_per_atom": 21, "cohesive_energy_eV_per_atom": 4.69, "band_gap_eV": 1.93, "gap_is_direct": false, "least_direct_gap_eV": 2.04, "density_g_per_cm3": 4.98, "volume_Å3_per_atom": 38.85, "magnetic_order": "none", "formation_energy_with_spin_orbit_eV_per_atom": -2.24, "band_gap_with_spin_orbit_eV": 1.71, "least_direct_gap_with_spin_orbit_eV": 1.88, "dimensions_of_bonding": 3, "is_polar": false, "nearest_neighbours_Å": {"Ba–S": 3.27, "Ba–Se": 3.32, "Ba–Te": 3.45}, "neighbours": {"Ba1": "1 S at 3.27 Å, 2 Se at 3.32 Å and 3 Te (2 at 3.45 and 1 at 3.49 Å) [BaSSe₂Te₃ octahedron, angles 86 to 93°]", "Ba2": "3 Se (2 at 3.33 and 1 at 3.34 Å) and 3 Te (1 at 3.45 and 2 at 3.46 Å) [BaSe₃Te₃ octahedron]", "Ba3": "2 S at 3.28 Å, 1 Se at 3.32 Å and 3 Te (1 at 3.46 and 2 at 3.49 Å) [BaS₂SeTe₃ octahedron, angles 86 to 93°]", "Te1 and Te2": "6 Ba at 3.45 to 3.49 Å", "Se": "6 Ba (3 at 3.32, 2 at 3.33 and 1 at 3.34 Å)", "S": "6 Ba (2 at 3.27 and 4 at 3.28 Å)"}, "lowest_mixture_of_other_formulas": [{"formula": "BaTe", "space_group": "Fm-3m", "share_of_atoms": 0.5, "formation_energy_eV_per_atom": -2.114, "structure_is_from": "the Materials Project"}, {"formula": "BaSe", "space_group": "Fm-3m", "share_of_atoms": 0.333, "formation_energy_eV_per_atom": -2.395, "structure_is_from": "the Materials Project"}, {"formula": "BaS", "space_group": "Fm-3m", "share_of_atoms": 0.167, "formation_energy_eV_per_atom": -2.448, "structure_is_from": "the Materials Project"}], "energy_above_that_mixture_meV_per_atom": 21}, "notes_on_the_results": {"notes": ["Through its 3 Te, 2 Se and 1 S, Ba1 shares edges with 12 Ba, and corners with 6 Ba (Ba–S/Se/Te–Ba 178 to 180°). Through its 3 Te and 3 Se, Ba2 shares edges with 12 Ba, and corners with 6 Ba (Ba–Se/Te–Ba 178 to 180°). Through its 3 Te, 1 Se and 2 S, Ba3 shares edges with 12 Ba, and corners with 6 Ba (Ba–S/Se/Te–Ba 179 to 180°).", "The formation energy is relative to bcc Ba, trigonal Te, trigonal Se and orthorhombic S₈.", "No moments survive from a start with parallel spins.", "The band gap is indirect, from Γ to the zone-boundary point k = (1, 0, 0). The least direct gap lies at a point near k = (0.67, 0, 0). Here k is in the reciprocal axes of the conventional cell."]}, "run_times": {"relaxation_and_ground_state": ["The learned potential PET-MAD, first guess at the structure, which DFT may not use (12 atoms): 12 s on 4 vCPUs (AMD EPYC).", "r²SCAN+rVV10 single point, 2 runs (12 atoms): 11 s (15 k-points) and 18 s (24 k-points, spin-polarised) on 4 vCPUs (AMD EPYC).", "r²SCAN+rVV10 relaxation, 2 runs (12 atoms): 12 s (24 k-points, 5 steps) and 17 s (96 k-points, 2 steps) on 16 vCPUs (AMD EPYC).", "r²SCAN+rVV10 single point with band energies, 2 runs (12 atoms, 24 k-points): 14 s (bands at 46 k-points) and 16 s (bands at 74 k-points) on 16 vCPUs (AMD EPYC).", "r²SCAN+rVV10 single point with band energies (12 atoms, 24 k-points, bands at 11 k-points): 18 s on 4 vCPUs (AMD EPYC).", "r²SCAN+rVV10+SOC single point with band energies, 2 runs (12 atoms, 15 k-points): 12 s (bands at 11 k-points) and 21 s (with a search for the band edges over many further k-points) on 16 vCPUs (AMD EPYC).", "Together these used 28 vCPU-minutes."]}}